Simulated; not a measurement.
{"material": "LaPdTl", "space_group": "P-62m (189)", "method": "Plane-wave PAW DFT in our DFT code, on a perfect, fully ordered crystal, which may really be disordered, or stable only at another pressure or temperature. The main method, r²SCAN, relaxed it at 0 K within its space group, and searched its primitive cell for a lower electronic or magnetic state. Its Fermi surface is in r²SCAN, PBEsol, LAK (the meta-GGA of Lebeda, Aschebrock and Kümmel), HSE06 and r²SCAN with spin–orbit coupling, all from that structure and any moments, with no further search. Spin–orbit coupling is left out unless it's named. The interpolated bands were cut into sheets at a row of energies, for a thermal mean at 295 K, and Chambers's formula was summed over the electrons' semiclassical orbits on them, without magnetic breakdown. Except in any section on phonons, the scattering isn't calculated. Every state is assumed to have either the same mean free path λ or the same relaxation time, whose size then cancels from the weak-field Hall coefficient. In r²SCAN with spin–orbit coupling the sheets are the program's coarser ones, since the run with the usual ones failed. The Hall tensors for assumed scattering in r²SCAN with spin–orbit coupling, at 295 K, and any bands' parts of them, come instead from further runs, in which our own code summed the weak-field limit of Chambers's formula over the sheets' triangles, with no orbits. Those sheets were cut at the usual accuracy, though in r²SCAN with spin–orbit coupling without the program's optional refinement.", "definitions": "The Hall tensor R is that of E = (R B) × J, and is negative for electrons. Its mean is a third of its trace. The Hall density is 1/|eR|, from that mean, and counts the carriers only for a single round pocket. ρλ is the resistivity times an equal path, and its mean is that of the mean conductivity. The Hall mobility is the size of the mean R over the mean resistivity, so in an anisotropic metal it mixes directions. It's left out where the anisotropy is extreme, or puts it above the mobility for every choice of axes. The ballistic conductance is per area of the named plane. x lies along a, y in the plane of a and b, and z at right angles to both.", "tests": "Our tests, as shares of a Hall tensor's largest component (or of 0.5e-10 m³/C, if that is more), for assumed scattering: in the main method, finer meshes and sheets moved about 4,000 metals' tensors at 0 K by a median 0.3%, about one in 100 by over 10%, and the worst by 56%. Our own sum over the triangles stands in for the orbits where the usual sheets failed, where ρλ differs over tenfold between directions, or where the tensors at 0 and 295 K lie very far apart. In PBEsol, VASP with BoltzTraP2 repeated 131 cells of up to 8 atoms within a median 2.5% for equal paths and 5% for equal times, though a tenth were over about 20% off, and the worst 73%. The finer settings moved the mean transverse magnetoresistance at 100 T nm by a median 0.3% of itself and up to 20%, where it's over 0.001%. HSE06's k-mesh is twice as coarse as the others', and neither it nor the phonons' meshes were tested.", "lab_check": "Our Hall coefficients missed their lab check, which was fixed beforehand for equal paths. In 15 nonmagnetic compounds at room temperature, two of them silicides and none an aluminide, the main method's differed from the measured ones by a median 59%, with one sign wrong, and 5 of 14 elements' signs were wrong too. For equal times the compounds' differed by 57%, with no sign wrong. With the phonons' own scattering they differed by 39%, with no sign wrong, in the 14 that gave a value. Most of the measurements are of films or were read off figures, and three doubtful ones were left out. Other studies of three of our worst misses, which we looked for only afterwards, differ from those used by up to tenfold and lie nearer to ours, so these figures may overstate our errors up to twofold.", "series": ["Crystals in P-62m with 3 La, 1+2 Pd and 3 X in the primitive cell: Hall coefficients"], "doubts": ["Some of these results are doubtful; see the notes after them."], "with_the_phonons'_scattering": "Its phonons weren't calculated, so its stability is unchecked too.", "Hall_coefficient_at_295_K_for_assumed_scattering_1e-10_m3_C": {"r²SCAN": {"equal_mean_free_paths": {"field along a": 1.25, "field along c": 12.2, "mean": 4.9}, "equal_relaxation_times": {"field along a": 3.07, "field along c": 13.8, "mean": 6.65}}, "PBEsol": {"equal_mean_free_paths": {"field along a": 0.595, "field along c": 13.5, "mean": 4.91}, "equal_relaxation_times": {"field along a": 2.44, "field along c": 16.8, "mean": 7.23}}, "LAK": {"equal_mean_free_paths": {"field along a": 1.64, "field along c": 11.0, "mean": 4.75}, "equal_relaxation_times": {"field along a": 2.98, "field along c": 9.2, "mean": 5.06}}, "HSE06": {"equal_mean_free_paths": {"field along a": 2.05, "field along c": 10.0, "mean": 4.71}, "equal_relaxation_times": {"field along a": 3.0, "field along c": 8.71, "mean": 4.9}}, "r²SCAN with spin–orbit coupling": {"equal_mean_free_paths": {"field along a": 0.724, "field along c": 14.6, "mean": 5.34}, "equal_relaxation_times": {"field along a": 2.72, "field along c": 17.6, "mean": 7.69}}}, "its_mean_for_equal_paths": {"sign": "All 5 methods with a value have it positive, though they share that assumption.", "range_across_methods_1e-10_m3_C": 0.63, "as_percent_of_their_mean_size": 13.0}, "from_that_mean": {"r²SCAN": {"sign": "as of holes", "Hall_density_1e22_per_cm3": 1.27, "Hall_density_per_atom": 0.314, "Hall_mobility_for_each_nm_of_path_cm2_V_s": 2.6}, "PBEsol": {"sign": "as of holes", "Hall_density_1e22_per_cm3": 1.27, "Hall_density_per_atom": 0.313, "Hall_mobility_for_each_nm_of_path_cm2_V_s": 2.56}, "LAK": {"sign": "as of holes", "Hall_density_1e22_per_cm3": 1.31, "Hall_density_per_atom": 0.324, "Hall_mobility_for_each_nm_of_path_cm2_V_s": 2.48}, "HSE06": {"sign": "as of holes", "Hall_density_1e22_per_cm3": 1.33, "Hall_density_per_atom": 0.327, "Hall_mobility_for_each_nm_of_path_cm2_V_s": 2.46}, "r²SCAN with spin–orbit coupling": {"sign": "as of holes", "Hall_density_1e22_per_cm3": 1.17, "Hall_density_per_atom": 0.288, "Hall_mobility_for_each_nm_of_path_cm2_V_s": 2.49}}, "by_band_in_r²SCAN_for_equal_paths": {"about": "The bands near the Fermi level, upwards in energy, but for those with next to no part. Two that a screw axis sticks together on a face of the zone count as one.", "bands": [{"percent_of_the_conductivity": 4.0, "part_of_the_mean_Hall_coefficient_1e-10_m3_C": 1.69}, {"percent_of_the_conductivity": 27.1, "part_of_the_mean_Hall_coefficient_1e-10_m3_C": 2.67}, {"percent_of_the_conductivity": 21.7, "part_of_the_mean_Hall_coefficient_1e-10_m3_C": 0.209}, {"percent_of_the_conductivity": 28.3, "part_of_the_mean_Hall_coefficient_1e-10_m3_C": 0.741}, {"percent_of_the_conductivity": 18.8, "part_of_the_mean_Hall_coefficient_1e-10_m3_C": -0.239}, {"percent_of_the_conductivity": 0.1, "part_of_the_mean_Hall_coefficient_1e-10_m3_C": -0.176}]}, "magnetoresistance": {"about": "The rise of the resistivity in a field, in % and to no finer than 0.001, for equal paths. It depends only on the field times the path. A mean is over fields and currents along x, y and z. These values have no lab check.", "transverse_mean": {"r²SCAN": {"100 T nm": 2.3, "1000 T nm": 55.0}, "PBEsol": {"100 T nm": 2.5, "1000 T nm": 59.0}, "LAK": {"100 T nm": 2.2, "1000 T nm": 52.0}, "HSE06": {"100 T nm": 2.3, "1000 T nm": 52.0}, "r²SCAN with spin–orbit coupling": {"100 T nm": 2.7, "1000 T nm": 60.0}}, "longitudinal_mean": {"r²SCAN": {"100 T nm": 1.1, "1000 T nm": 20.0}, "PBEsol": {"100 T nm": 1.1, "1000 T nm": 21.0}, "LAK": {"100 T nm": 1.1, "1000 T nm": 21.0}, "HSE06": {"100 T nm": 1.1, "1000 T nm": 21.0}, "r²SCAN with spin–orbit coupling": {"100 T nm": 1.2, "1000 T nm": 21.0}}, "in_r²SCAN_at_100_T_nm": {"field along x": {"current along x": 1.5, "current along y": 3.5, "current along z": 1.2}, "field along y": {"current along x": 3.5, "current along y": 1.5, "current along z": 1.2}, "field along z": {"current along x": 2.2, "current along y": 2.2, "current along z": 0.24}}}, "Fermi_surface": {"r²SCAN": {"rho_lambda_1e-16_ohm_m2": {"along a": 25.6, "along c": 12.4, "mean": 18.9}, "mean_speed_1e5_m_s": 4.07, "ballistic_conductance_1e15_S_m2": {"(0001)": 0.484, "(10-10)": 0.312, "(11-20)": 0.306, "(10-11)": 0.476}}, "PBEsol": {"rho_lambda_1e-16_ohm_m2": {"along a": 25.3, "along c": 12.9, "mean": 19.1}, "mean_speed_1e5_m_s": 3.67, "ballistic_conductance_1e15_S_m2": {"(0001)": 0.473, "(10-10)": 0.315, "(11-20)": 0.31, "(10-11)": 0.464}}, "LAK": {"rho_lambda_1e-16_ohm_m2": {"along a": 26.9, "along c": 12.1, "mean": 19.1}, "mean_speed_1e5_m_s": 4.33, "ballistic_conductance_1e15_S_m2": {"(0001)": 0.489, "(10-10)": 0.299, "(11-20)": 0.293, "(10-11)": 0.478}}, "HSE06": {"rho_lambda_1e-16_ohm_m2": {"along a": 27.5, "along c": 11.9, "mean": 19.1}, "mean_speed_1e5_m_s": 4.91, "ballistic_conductance_1e15_S_m2": {"(0001)": 0.494, "(10-10)": 0.292, "(11-20)": 0.287, "(10-11)": 0.483}}, "r²SCAN with spin–orbit coupling": {"rho_lambda_1e-16_ohm_m2": {"along a": 30.5, "along c": 13.5, "mean": 21.4}, "mean_speed_1e5_m_s": 3.74, "ballistic_conductance_1e15_S_m2": {"(0001)": 0.444, "(10-10)": 0.27, "(11-20)": 0.266, "(10-11)": 0.429}}}, "at_0_K": {"Hall_coefficient_1e-10_m3_C": {"r²SCAN": {"equal_mean_free_paths": {"field along a": 2.77, "field along c": 11.3, "mean": 5.63}, "equal_relaxation_times": {"field along a": 3.02, "field along c": 13.4, "mean": 6.48}}}, "largest_change_of_a_component_with_finer_meshes_and_sheets_in_r²SCAN": {"equal_mean_free_paths": {"1e-10_m3_C": 0.05, "percent_of_the_largest_component": 0.4}, "equal_relaxation_times": {"1e-10_m3_C": 0.025, "percent_of_the_largest_component": 0.2}}}, "copper_calculated_likewise": {"Hall_coefficient_at_295_K_1e-10_m3_C": {"with_the_phonons'_scattering": {"r²SCAN": -0.399, "PBEsol": -0.389, "RPBE": -0.477}, "equal_mean_free_paths": {"r²SCAN": -0.357, "PBEsol": -0.358, "LAK": -0.35, "HSE06": -0.375}, "equal_relaxation_times": {"r²SCAN": -0.452, "PBEsol": -0.453, "LAK": -0.444, "HSE06": -0.472}}, "transverse_magnetoresistance_at_100_T_nm_percent": {"r²SCAN": 0.027, "PBEsol": 0.027, "LAK": 0.027, "HSE06": 0.028}}, "structure_in_r²SCAN": {"conventional_cell": {"lengths_A": [7.9677, 7.9677, 4.0327], "angles_deg": [90.0, 90.0, 120.0]}, "primitive_vectors_A": [[7.9677, 0.0, 0.0], [-3.9839, 6.9003, 0.0], [0.0, 0.0, 4.0327]], "fractional_sites": [["La", 0.4087, 0.0, 0.0], ["La", 0.0, 0.4087, 0.0], ["La", 0.5913, 0.5913, 0.0], ["Pd", 0.0, 0.0, 0.0], ["Pd", 0.3333, 0.6667, 0.5], ["Pd", 0.6667, 0.3333, 0.5], ["Tl", 0.7432, 0.0, 0.5], ["Tl", 0.0, 0.7432, 0.5], ["Tl", 0.2568, 0.2568, 0.5]]}, "notes_on_the_results": {"doubts": ["In HSE06 the program warned of a possible lower state, with a gap or unpaired spins, though true metals can get that warning too. None was searched for.", "In r²SCAN its ρλ differs 2.1-fold between directions, so a polycrystal's Hall coefficient can lie far from this mean."]}, "run_times": ["r²SCAN relaxation of the crystal, with a search for lower electronic states, in our DFT code (9 atoms): 203 s on 32 vCPUs (AMD EPYC 9755).", "r²SCAN Fermi sheets at 295 K, with their orbits in a magnetic field, in our DFT code (9 atoms): 430 s on 16 vCPUs (AMD EPYC).", "r²SCAN Fermi sheets at 0 K, with their orbits in a magnetic field, in our DFT code, 2 runs (9 atoms): 42 to 85 s each on 16 vCPUs (AMD EPYC, Intel Xeon).", "PBEsol Fermi sheets at 295 K, with their orbits in a magnetic field, in our DFT code (9 atoms): 446 s on 16 vCPUs (Intel Xeon).", "LAK Fermi sheets at 295 K, with their orbits in a magnetic field, in our DFT code (9 atoms): 309 s on 16 vCPUs (Intel Xeon).", "HSE06 Fermi sheets at 295 K, with their orbits in a magnetic field, in our DFT code (9 atoms): 540 s on 16 vCPUs (Intel Xeon).", "r²SCAN with spin–orbit coupling Fermi sheets at 295 K, with their orbits in a magnetic field, in our DFT code, in which at least one calculation stopped for want of memory: 410 s on 16 vCPUs (Intel Xeon).", "r²SCAN with spin–orbit coupling Fermi sheets at 295 K, with their orbits in a magnetic field, in our DFT code (9 atoms): 79 s on 16 vCPUs (AMD EPYC).", "r²SCAN with spin–orbit coupling Fermi sheets at 295 K, for the sum over their triangles, in our DFT code (9 atoms): 152 s on 16 vCPUs (Intel Xeon)."]}